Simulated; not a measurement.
{"formula": "La8RuAl2", "space_group": "C2/m", "property": "optical response and colour of a metal", "method": {"name": "r²SCAN", "program": "dft", "known_error": "In our tests on 21 metals, its reflectance near 633 nm missed the measured one by 4 percentage points in the median, but by 19 to 28 in copper, TiN and AuAl₂, and in an earlier test by 38 in VN."}, "notes": ["The spectrum is that of independent particles, without local fields or spin–orbit coupling. The free electrons' damping isn't calculated, but taken as 0.1 eV. The transitions between bands are smeared by 0.1 eV, and their lifetimes, which would smooth peaks and dips, are left out.", "A reflectance is a flat surface's at normal incidence, and the colour is that of its mirror reflection in daylight. They and ε are means over polarisations. The film is free-standing and has that mean ε, and the sunlight is AM1.5G. The sphere is far smaller than the wavelength, and a value for a range is a mean over photon energy.", "r²SCAN misplaces the f levels of La, so the transitions from or to them are unreliable.", "The lowest plasmon is taken as the first energy at which ε₁ rises through zero with an ε₂ under 2, or under 5 if that zero is sharp. The strongest peak of energy loss can lie far higher. Over 8 eV ε₁ often grazes zero, so the plasmon can be many eV wide, and another zero could have counted. Its energy hasn't been tested against measurement."], "structure": {"cell": {"a": 18.664, "b": 5.504, "c": 6.978, "beta": 111.14}, "sites": [["La", "4i", 0.0929, 0, 0.4027], ["La", "4i", 0.15, 0, 0.9225], ["La", "4i", 0.2888, 0, 0.7482], ["La", "4i", 0.4954, 0, 0.2174], ["Ru", "2a", 0, 0, 0], ["Al", "4i", 0.3237, 0, 0.3116]], "relaxed_in": "r²SCAN", "starting_structure": "a calculated one from the Alexandria database"}, "values": {"unscreened_plasma_energy_of_free_electrons_eV": 2.35, "least_unscreened_plasma_energy_over_polarisations_eV": 2.01, "polarisation_of_plasmon_and_onset": "in the direction in which the crystal conducts best", "lowest_plasmon_eV": 11.18, "interband_onset_eV": null, "reflectance_percent": {"450 nm": 62, "550 nm": 61, "633 nm": 61, "650 nm": 61}, "permittivity_at_633_nm": {"ε1": -3.9, "ε2": 25}, "interband_ε2": {"0.5 eV": 74, "0.75 eV": 56, "1 eV": 45, "1.25 eV": 38, "1.5 eV": 33, "2 eV": 25, "3 eV": 13, "5 eV": 5.8}, "plasmonic_quality_−ε1/ε2_at_633_nm": 0.15, "colour_CIELAB": {"L*": 82, "a*": 0, "b*": -1, "C*": 1}, "sunlight_absorbed_by_an_opaque_piece_percent": 37, "daylight_through_a_10_nm_film_percent": 17, "width_of_hyperbolic_range_eV": 0.0, "absorption_of_a_small_sphere_in_water_um2_per_um3": {"400 to 700 nm": 13, "700 to 1350 nm": 4.1}, "mean_interband_ε2_from_800_to_2500_nm": 47}, "ground_state": {"method": "r²SCAN", "program": "dft", "energy_above_hull_meV_per_atom": 39, "magnetic_order": "none"}, "notes_on_the_results": {"notes": ["The free electrons' plasma energy is 2.35 eV (2.7 at 55° from c, 2.2 at 34° from a and 2.0 along b). The plasmon is given for light polarised in the direction in which the crystal conducts best. With the transitions between bands, the lowest plasmon lies at 11.18 eV, where that polarisation's ε₁ rises through zero and ε₂, with the free electrons' part, is 0.46.", "For light polarised in the direction in which the crystal conducts best, the ε₂ of the transitions between bands is already over 1 at 0.3 eV, the lowest energy that is looked at, so no onset is given. A clear window, in which it stays under 1 just above the plasmon, is looked for only where the plasmon lies under 5 eV.", "The absorption of a small sphere of it in water has no strong, clear peak between 0.5 and 5 eV, but rises to 93 μm² per μm³ by 5 eV. The sphere's plasmon needs ε₁ near −3.5 and a small ε₂.", "From 0.3 eV, the lowest energy that is looked at, to 1.61 eV, ε₁ is negative for one polarisation and positive for another. But to count as hyperbolic it has to be larger in size than ε₂ in both, and no such range is 0.05 eV wide. Within that stretch it comes nearest at 0.39 eV, where ε is −32 + 117i nearly perpendicular to the bc plane and 21 + 87i along b."]}, "run_times": {"this_property": ["r²SCAN single point with independent-particle optics (11 atoms, 200 k-points, 100-point k-mesh for the optics, 248 bands, k·p interpolation between the k-points): 62 s on 16 vCPUs (AMD EPYC)."]}}